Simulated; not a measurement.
{"formula": "Ag2In8Sn3", "space_group": "C2/m", "property": "plasma frequency and Fermi velocity", "method": {"name": "r²SCAN", "program": "The DFT code and BoltzTraP2 26.3.1", "known_error": "In our tests on 28 metals, its plasma frequencies missed the measured ones by 13% in the median and were mostly too high, most of all in the magnets Fe and FeSn, at 1.7 and 2.6 times the measured."}, "notes": ["BoltzTraP2 interpolated the bands from 3895 irreducible k-points. The sums over the Fermi surface are at 300 K, without spin–orbit coupling. The plasma frequency is Drude's, unscreened. All electrons are taken to have one mean free path λ, which isn't calculated. Correlations that make electrons heavier are left out.", "The remaining notes are on the crystal's structure and ground state.", "r²SCAN puts grey tin, the reference for Sn, about 0.1 eV per atom too far below white tin, the metal (against the real difference in Mehl et al., arXiv:2010.07168). So a metal's formation energy can be about 0.1 eV too high for each Sn atom, as our fit to measured intermetallics also finds, with a wide scatter. That changes its energy above the hull only where elemental Sn is a competing phase."], "values": {"plasma_frequency_eV": 4.54, "rms_fermi_velocity_1e5_m_per_s": 7.59, "resistivity_times_mean_free_path_1e-16_ohm_m2": 19.4, "lowest_plasma_frequency_eV": 4.18, "highest_plasma_frequency_eV": 5.02, "resistivity_times_mean_free_path_along_best_axis_1e-16_ohm_m2": 17.3, "resistivity_times_mean_free_path_along_worst_axis_1e-16_ohm_m2": 21.8}, "structure": {"cell": {"a": 15.719, "b": 8.789, "c": 5.293, "beta": 108.32}, "sites": [["Ag", "4i", 0.2206, 0, 0.1298], ["In", "4i", 0.1577, 0, 0.5641], ["In", "4i", 0.3856, 0, 0.5501], ["In", "8j", 0.1504, 0.3014, 0.0225], ["Sn", "2a", 0, 0, 0], ["Sn", "4h", 0, 0.2299, 0.5]], "relaxed_in": "r²SCAN", "starting_structure": "a calculated one from the Alexandria database"}, "ground_state": {"method": "r²SCAN", "program": "dft", "energy_above_hull_meV_per_atom": 92, "magnetic_order": "none"}, "notes_on_the_results": {"notes": ["The plasma frequency is 5.02 eV along b, 4.37 at 4° from c and 4.18 at 4° from the normal to the bc plane, with a root mean square of 4.54. On their own k-mesh, these sums have 0.37 states per eV and atom at the Fermi level.", "The resistivity times λ is 17.3 × 10⁻¹⁶ Ω m² along b, 19.8 at 23° from c and 21.8 at 22° from [101], with a harmonic mean of 19.4."]}, "run_times": {"this_property": ["r²SCAN single point with band energies, 11 runs (13 atoms, 135 k-points): from 16 s (bands at 66 k-points) to 2.4 min (bands at 1,364 k-points) on 16 vCPUs, summing to 13 min.", "BoltzTraP2, band interpolation and Boltzmann transport, 4 runs (13 atoms, 7 bands): from 5 s (66 irreducible k-points) to 14 s (1,364 irreducible k-points) on 4 vCPUs (AMD EPYC), summing to 36 s.", "BoltzTraP2, band interpolation and Boltzmann transport (13 atoms, 7 bands, 3,895 irreducible k-points): 45 s on 32 vCPUs (AMD EPYC).", "Together these used 4.0 vCPU-hours."]}}